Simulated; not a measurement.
{"formula": "K3Li2RuF9", "space_group": "P-3m1", "property": "refractive index and optical absorption", "method": {"name": "r²SCAN by independent particles, moved to HSE06's gap, without excitons, local fields, phonons or spin–orbit coupling", "program": "dft", "known_error": "We have no test on magnets, and in our tests on 54 other crystals with direct gaps over 1.2 eV, it missed the refractive index measured below the gap by 3% on average."}, "notes": ["The onsets share the error of HSE06's gap. In our one test on a magnet of a 4d or 5d metal HSE06's gap was about 2 eV wider than the measured one, and in 44 magnetic insulators of 3d metals it missed by 0.7 eV on average.", "The remaining notes are on the crystal's structure and ground state.", "r²SCAN can choose the wrong magnetic order, or give one to a crystal that really has none."], "caution": "Some of these results are doubtful; see the notes after them.", "values": {"refractive_index_at_long_wavelengths": 1.52, "electronic_permittivity": 2.32, "refractive_index_at_589_nm": 1.55, "refractive_index_at_589_nm_by_polarisation": {"across c": 1.55, "along c": 1.54}, "birefringence_at_long_wavelengths": 0.0, "birefringence_at_589_nm": 0.015, "abbe_number": null, "onset_of_direct_absorption_at_1_per_μm_eV": 2.47, "onset_above_band_gap_eV": 0.03, "onset_of_direct_absorption_at_10_per_μm_eV": 4.68, "direct_absorption_at_589_nm_per_μm": 0, "efficiency_of_an_ideal_solar_cell_0.5_μm_thick_by_direct_absorption_percent": 2.9}, "structure": {"cell": {"a": 5.717, "c": 7.113}, "sites": [["K", "1a", 0, 0, 0], ["K", "2d", "1/3", "2/3", 0.2967], ["Li", "2d", "1/3", "2/3", 0.8848], ["Ru", "1b", 0, 0, 0.5], ["F", "3e", 0.5, 0, 0], ["F", "6i", 0.1615, 0.8385, 0.6506]], "relaxed_in": "r²SCAN", "starting_structure": "a calculated one from the Alexandria database"}, "ground_state": {"method": "r²SCAN", "program": "dft", "energy_above_hull_meV_per_atom": 22, "magnetic_order": "ferromagnetic", "kind_of_order_is_decided_in_this_method": false}, "notes_on_the_results": {"notes": ["Every transition is moved up by 1.82 eV, which makes the least direct gap 2.47 eV, as in HSE06. The band gap in HSE06 is 2.44 eV, and without phonons nothing is absorbed between the two.", "The transition across r²SCAN's least direct gap, at L, is forbidden or nearly so: its Kane energy 2|p|²/m is under 0.01 eV. No transition at that point up to 3.0 eV higher has a mean Kane energy of 1 eV.", "Some polarisation reaches 1 per μm at 2.47 eV, but from 2.61 to 4.47 eV none does, and only at 4.61 eV do they all. By axis, it is first reached at 2.47 eV across c and 4.48 eV along c. In between, the strongest absorption falls back to 0.00 per μm, at 2.74 eV.", "Up to 9 eV, the mean ε₂, smoothed by 0.1 eV, has peaks of 0.43 at 4.7 eV, 2.7 at 6.7 eV and 0.40 at 7.7 eV.", "The mean index doesn't rise from 656 nm to 486, where it is 1.54 and 1.44, so it has no Abbe number.", "Sunlight (AM1.5G) offers 6.9 mA/cm² above the band gap of 2.44 eV, of which a film 500 nm thick on a mirror, with no reflection at its front, absorbs 1.5. With only the radiative loss of a perfect absorber with that gap, a film's efficiency would be 2.9%. That is as uncertain as the absorption near the edge.", "The shift exceeds the gap that it corrects, so the strength of the absorption near the edge is uncertain. Where that absorption is strong, the index is uncertain too, even at long wavelengths. In a magnet one shift for all transitions is crude, and those within an ion's own shell, which colour many such crystals, are missing.", "A weaker band lies below the main absorption, and the onset at 1 per μm may be either's.", "The remaining notes are on the crystal's structure and ground state.", "The magnetic order is undecided, since the lowest states are too close to rank with confidence.", "Without a U, the gap in r²SCAN of a compound with moments on an open d shell can be several times too narrow.", "The ground state leaves out spin–orbit coupling, which is strong on Ru, and can change or remove the moments, and with them the order and any gap."]}, "run_times": {"this_property": ["HSE06 single point with band energies (15 atoms, 36 k-points, bands at 3 k-points, spin-polarised): 42 s on 16 vCPUs (Intel Xeon).", "r²SCAN single point with independent-particle optics (15 atoms, 288 k-points, 107 bands, k·p interpolation between the k-points, spin-polarised): 43 s on 16 vCPUs (Intel Xeon).", "r²SCAN single point with independent-particle optics (15 atoms, 288 k-points, 1 k-point for the optics, 25 empty bands, spin-polarised): 29 s on 16 vCPUs (Intel Xeon).", "Together these used 30 vCPU-minutes."]}}